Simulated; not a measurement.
{"formula": "Cr3Pd12In", "space_group": "P4/mmm", "property": "magnetic ground state among collinear orders", "method": {"name": "r²SCAN", "program": "dft", "known_error": "On metals of V to Ni other than oxides and halides in our tests, it told rightly whether a magnet has a net moment or is an antiferromagnet in 82 of 96, made strong magnets' net moments 14% too large on average, and gave moments to 13 of 22 that have no magnetic order. Its competing phases and elements may have used any of our builds. Put on one zero, their energies agreed within 0.13 meV per atom in nine of ten, but about one magnetic run in fifty ended in another state."}, "notes": ["The moments are spins alone, and a site's is that within a sphere whose radius is about 0.4 of its atom's shortest bond.", "A label such as Cr1 counts that element's sites, in the structure's order.", "r²SCAN puts the magnetic metals Cr, Fe and Co too low in energy beside many of their compounds, so one that has been made can seem unstable, most of all where that element is among its competing phases.", "Plain r²SCAN's moments in the antiferromagnetic metals that we tested were about right where the measured ones are large, but 1 to 2 μB too high where those are about 2 μB or less. Plain r²SCAN also gives moments, small or large, to many metals that have no magnetic order."], "caution": "Some of these results are doubtful; see the notes after them.", "values": {"magnetic_order": "antiferromagnetic", "kind_of_order_is_decided_in_this_method": true, "net_moment_μB_per_formula_unit": 0.0, "site_moments_μB": {"Cr1": [3.45, -3.45], "Cr2": [3.39, -3.39]}, "list_of_orders": [{"order": "the ground state's order (spins opposed in all of the Cr1–Cr2 pairs at 3.84 Å, all of the Cr1–Cr1 pairs at 3.92 Å and none of the Cr2–Cr2 pairs at 7.96 Å)", "energy_meV_per_magnetic_atom": -130}, {"order": "spins opposed in all of the Cr1–Cr2 pairs at 3.84 Å, all of the Cr1–Cr1 pairs at 3.92 Å and all of the Cr2–Cr2 pairs at 7.96 Å", "energy_meV_per_magnetic_atom": -126}, {"order": "spins opposed in none of the Cr1–Cr2 pairs at 3.84 Å, half of the Cr1–Cr1 pairs at 3.92 Å and all of the Cr2–Cr2 pairs at 7.96 Å", "energy_meV_per_magnetic_atom": -9.7}, {"order": "parallel spins", "energy_meV_per_magnetic_atom": 0}]}, "structure": {"cell": {"a": 3.923, "c": 15.642}, "sites": [["Cr", "1a", 0, 0, 0], ["Cr", "2g", 0, 0, 0.2457], ["Pd", "1c", 0.5, 0.5, 0], ["Pd", "1d", 0.5, 0.5, 0.5], ["Pd", "2h", 0.5, 0.5, 0.2454], ["Pd", "4i", 0, 0.5, 0.1229], ["Pd", "4i", 0, 0.5, 0.3687], ["In", "1b", 0, 0, 0.5]], "relaxed_in": "r²SCAN", "starting_structure": "a calculated one from the Alexandria database"}, "ground_state": {"method": "r²SCAN", "program": "dft", "energy_above_hull_meV_per_atom": 9}, "notes_on_the_results": {"notes": ["By their coarse meshes of k-points, the list's energies can be several meV off.", "Spins are opposed in all of the Cr1–Cr2 pairs at 3.84 Å and in all of the Cr1–Cr1 pairs at 3.92 Å.", "This is the lowest state found from 13 collinear starts. The list's distances and energies, per Cr, are from rougher runs with fewer k-points, on the structure relaxed from parallel spins. With the full k-points, and relaxed only where that promised a gain, this state lies 134 meV per Cr below parallel spins. Relaxing this order promised next to no gain, so its structure is the one to which the parallel start relaxed. The list leaves out further states, from −8.9 up."]}}